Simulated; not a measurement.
{"formula": "Y2RhAuGa4", "space_group": "Amm2", "property": "optical response and colour of a metal", "method": {"name": "r²SCAN", "program": "dft", "known_error": "In our tests on 21 metals, its reflectance near 633 nm missed the measured one by 4 percentage points in the median, but by 19 to 28 in copper, TiN and AuAl₂, and in an earlier test by 38 in VN."}, "notes": ["The spectrum is that of independent particles, without local fields or spin–orbit coupling. The free electrons' damping isn't calculated, but taken as 0.1 eV. The transitions between bands are smeared by 0.1 eV, and their lifetimes, which would smooth peaks and dips, are left out.", "A reflectance is a flat surface's at normal incidence, and the colour is that of its mirror reflection in daylight. They and ε are means over polarisations. The film is free-standing and has that mean ε, and the sunlight is AM1.5G. The sphere is far smaller than the wavelength, and a value for a range is a mean over photon energy.", "The lowest plasmon is taken as the first energy at which ε₁ rises through zero with an ε₂ under 2, or under 5 if that zero is sharp. The strongest peak of energy loss can lie far higher. Over 8 eV ε₁ often grazes zero, so the plasmon can be many eV wide, and another zero could have counted. Its energy hasn't been tested against measurement."], "values": {"unscreened_plasma_energy_of_free_electrons_eV": 3.97, "least_unscreened_plasma_energy_over_polarisations_eV": 3.33, "polarisation_of_plasmon_and_onset": "along b", "lowest_plasmon_eV": 14.19, "interband_onset_eV": null, "reflectance_percent": {"450 nm": 47, "550 nm": 52, "633 nm": 55, "650 nm": 55}, "permittivity_at_633_nm": {"ε1": 0.14, "ε2": 22}, "interband_ε2": {"0.5 eV": 44, "0.75 eV": 26, "1 eV": 23, "1.25 eV": 26, "1.5 eV": 25, "2 eV": 21, "3 eV": 15, "5 eV": 9.6}, "colour_CIELAB": {"L*": 77, "a*": 1, "b*": 4, "C*": 5}, "sunlight_absorbed_by_an_opaque_piece_percent": 45, "daylight_through_a_10_nm_film_percent": 25, "width_of_hyperbolic_range_eV": 0.0, "absorption_of_a_small_sphere_in_water_um2_per_um3": {"400 to 700 nm": 15, "700 to 1350 nm": 5.6}, "mean_interband_ε2_from_800_to_2500_nm": 27}, "structure": {"cell": {"a": 6.661, "b": 4.382, "c": 10.156}, "sites": [["Y", "2a", 0, 0, 0], ["Y", "2b", 0.5, 0, 0.172], ["Rh", "2a", 0, 0, 0.2868], ["Au", "2b", 0.5, 0, 0.8808], ["Ga", "4c", 0.1905, 0, 0.7122], ["Ga", "4c", 0.2977, 0, 0.4543]], "relaxed_in": "r²SCAN", "starting_structure": "a calculated one from the Open Quantum Materials Database"}, "ground_state": {"method": "r²SCAN", "program": "dft", "energy_above_hull_meV_per_atom": 44, "magnetic_order": "none"}, "notes_on_the_results": {"notes": ["The free electrons' plasma energy is 3.97 eV (3.3 along a, 4.7 along b and 3.8 along c). The plasmon is given for light polarised along b, where the crystal conducts best. That polarisation's ε₁ first rises through zero at 1.40 eV, but with an ε₂ of 15 that is too damped to count as a plasmon. The lowest zero that is sharp, or has little loss, is the plasmon at 14.19 eV.", "For light polarised along b, the ε₂ of the transitions between bands is already over 1 at 0.3 eV, the lowest energy that is looked at, so no onset is given. A clear window, in which it stays under 1 just above the plasmon, is looked for only where the plasmon lies under 5 eV.", "At 633 nm, by axis, ε is −2.9 + 27i along a, 2.4 + 17i along b and 0.94 + 23i along c. Depending on the polarisation, it reflects 60% along a, 49% along b and 55% along c, a contrast of 12 points by the unrounded values.", "The absorption of a small sphere of it in water has no strong, clear peak between 0.5 and 5 eV, but rises to 58 μm² per μm³ by 5 eV. The sphere's plasmon needs ε₁ near −3.5 and a small ε₂.", "From 2.84 eV to 4.52 eV, ε₁ is negative for one polarisation and positive for another, and that is the widest of several such stretches. But to count as hyperbolic it has to be larger in size than ε₂ in both, and no such range is 0.05 eV wide. Within that stretch it comes nearest at 3.86 eV, where ε is −2.7 + 12i along a, 4.1 + 13i along b and −3.5 + 11i along c."]}, "run_times": {"this_property": ["r²SCAN single point with independent-particle optics (8 atoms, 480 k-points, 240-point k-mesh for the optics, 115 bands, k·p interpolation between the k-points): 80 s on 4 vCPUs (AMD EPYC)."]}}